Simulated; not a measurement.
{"formula": "SmPtGa", "space_group": "Pnma", "property": "optical response and colour of a metal", "method": {"name": "r²SCAN", "program": "our DFT code", "known_error": "In our tests on 21 metals, its reflectance near 633 nm missed the measured one by 4 percentage points in the median, but by 19 to 28 in copper, TiN and AuAl₂, and in an earlier test by 38 in VN."}, "notes": ["The spectrum is that of independent particles, without local fields or spin–orbit coupling. The free electrons' damping isn't calculated, but taken as 0.1 eV. The transitions between bands are smeared by 0.1 eV, and their lifetimes, which would smooth peaks and dips, are left out.", "A reflectance is a flat surface's at normal incidence, and the colour is that of its mirror reflection in daylight. They and ε are means over polarisations. The film is free-standing and has that mean ε, and the sunlight is AM1.5G. The sphere is far smaller than the wavelength, and a value for a range is a mean over photon energy.", "The 4f electrons of Sm are held in the core, so every transition from or to them is missing.", "The lowest plasmon is taken as the first energy at which ε₁ rises through zero with an ε₂ under 2, or under 5 if that zero is sharp. The strongest peak of energy loss can lie far higher. Over 8 eV ε₁ often grazes zero, so the plasmon can be many eV wide, and another zero could have counted. Its energy hasn't been tested against measurement.", "The remaining notes are on the crystal's structure and ground state.", "Sm is calculated as trivalent, with its 4f electrons held in the core, so their moment and levels are left out. Its PAW file is pslibrary's, regenerated with an added f projector that was set by agreement with VASP.", "The ground state's values with spin–orbit coupling are our DFT code's without it, plus the changes that VASP finds in r²SCAN, since our DFT code can't add it with our PAW files that hold 4f electrons in the core."], "values": {"unscreened_plasma_energy_of_free_electrons_eV": 3.81, "least_unscreened_plasma_energy_over_polarisations_eV": 3.12, "polarisation_of_plasmon_and_onset": "along b", "lowest_plasmon_eV": 14.3, "interband_onset_eV": null, "reflectance_percent": {"450 nm": 44, "550 nm": 47, "633 nm": 57, "650 nm": 57}, "permittivity_at_633_nm": {"ε1": -3.8, "ε2": 13}, "interband_ε2": {"0.5 eV": 77, "0.75 eV": 62, "1 eV": 45, "1.25 eV": 30, "1.5 eV": 17, "2 eV": 12, "3 eV": 9.9, "5 eV": 7.8}, "plasmonic_quality_−ε1/ε2_at_633_nm": 0.3, "colour_CIELAB": {"L*": 75, "a*": 5, "b*": 5, "C*": 7}, "sunlight_absorbed_by_an_opaque_piece_percent": 40, "daylight_through_a_10_nm_film_percent": 35, "width_of_hyperbolic_range_eV": 0.0, "absorption_of_a_small_sphere_in_water_um2_per_um3": {"400 to 700 nm": 21, "700 to 1350 nm": 5.6}, "mean_interband_ε2_from_800_to_2500_nm": 44}, "structure": {"cell": {"a": 7.074, "b": 4.456, "c": 7.671}, "sites": [["Sm", "4c", 0.0164, 0.25, 0.1981], ["Pt", "4c", 0.2827, 0.25, 0.9035], ["Ga", "4c", 0.1707, 0.25, 0.5766]], "relaxed_in": "r²SCAN", "starting_structure": "a calculated one from the Materials Project"}, "ground_state": {"method": "r²SCAN", "program": "our DFT code", "energy_above_hull_meV_per_atom": 0, "magnetic_order_without_4f_moments": "none"}, "notes_on_the_results": {"notes": ["The free electrons' plasma energy is 3.81 eV (4.0 along a, 4.2 along b and 3.1 along c). The plasmon is given for light polarised along b, where the crystal conducts best. That polarisation's ε₁ first rises through zero at 2.44 eV, but with an ε₂ of 7.2 that is too damped to count as a plasmon. The lowest zero that is sharp, or has little loss, is the plasmon at 14.30 eV.", "For light polarised along b, the ε₂ of the transitions between bands is already over 1 at 0.3 eV, the lowest energy that is looked at, so no onset is given. A clear window, in which it stays under 1 just above the plasmon, is looked for only where the plasmon lies under 5 eV.", "At 633 nm, by axis, ε is −4.6 + 12i along a, −8.7 + 8.9i along b and 1.8 + 17i along c. Depending on the polarisation, it reflects 55% along a, 66% along b and 49% along c, a contrast of 17 points.", "The absorption of a small sphere of it in water has no strong, clear peak between 0.5 and 5 eV, but rises to 58 μm² per μm³ by 5 eV. The sphere's plasmon needs ε₁ near −3.5 and a small ε₂.", "From 1.73 eV to 3.37 eV, ε₁ is negative for one polarisation and positive for another, and that is the widest of several such stretches. But to count as hyperbolic it has to be larger in size than ε₂ in both, and no such range is 0.05 eV wide. Within that stretch it comes nearest at 2.91 eV, where ε is 0.59 + 8.8i along a, 2.8 + 9.7i along b and −3.9 + 14i along c."]}, "run_times": {"this_property": ["Our DFT code, r²SCAN single point with independent-particle optics (12 atoms, 240 k-points, 110 empty bands): 61 min on 4 vCPUs (AMD EPYC)."]}}